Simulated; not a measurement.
{"fragment": "CHCH(O)CHC", "formula": "C4H3O", "face": "Ir(111)", "about": "Part of a network of reactions for the thermal atomic layer deposition of Ir on itself. The slab was cut from the crystal at rev-vdW-DF2's lattice (a = 3.859 Å), and is 11.1 Å thick, with its lowest 67% of atoms held. In rev-vdW-DF2's tests of this slab with Cl, CO and an adatom, a finer k-mesh than the energies' moved an energy of adsorption by up to 0.02 eV (1.0%), a wider cell (where the site was the same) by 0.05 eV (2.3%), and more held layers by 0.06 eV (2.9%), where the percentages are of those energies' mean size.", "method": "Plane-wave PAW DFT. rev-vdW-DF2 made the structures and vibrations, from starts that learned potentials proposed, and r²SCAN+rVV10, optB88-vdW and RPBE are single points on those structures. optB88-vdW is close kin to rev-vdW-DF2, so their agreement shows little, and RPBE has no dispersion, so it binds large fragments too weakly. A star marks what is adsorbed. Each fragment is alone in its cell on a clean face, where a film that grows is crowded and rough. Energies are electronic, with no zero-point energy unless they say so. The slab is Ir96, with its lowest 64 atoms held, in a cell of 1.03 nm² by 27.5 Å, with a dipole correction. Its k-mesh is 2×2 shifted for structures and 3×3 shifted for energies, which are extrapolated from a Gaussian smearing of 0.2 eV. Each energy had a search for lower electronic states. rev-vdW-DF2's also tested for a magnet, and the other methods have spin only where it found one. Free molecules and solids were relaxed in rev-vdW-DF2 too, in cells and meshes of their own, and each method has one cutoff for them and the slab. Atoms count as bonded within 1.22 times the sum of their covalent radii plus 0.1 Å, and hollows of different stacking aren't told apart. Wavenumbers are with the slab held still, so by the reduced mass the stretch of a bond to one of its atoms is too low, by up to about half where that atom is much the lighter.", "search": "The learned potential PET-MAD relaxed 112 starts, which were made by docking it at random sites. It then tried 96 changes to the lowest. Another learned potential relaxed 144 more starts. DFT relaxed 5 of the proposed structures.", "known_errors": ["Against 9 binding energies of H, O and small molecules on Ru, Rh and Ir, derived from measurements, the mean absolute error was 0.33 eV (29% of the mean size) in rev-vdW-DF2, 0.49 (43%) in r²SCAN+rVV10, 0.33 (29%) in optB88-vdW and 0.29 (25%) in RPBE. In rev-vdW-DF2, all of them were too strong. RPBE's error is mostly that of NH₃ and two alkanes, which it binds too weakly or not at all. In rev-vdW-DF2, 7 differences between them of over 0.2 eV (0.61 on average) were 25% off, and 100% had the right sign. So rev-vdW-DF2 missed our pass mark (0.2 eV and 25%, with differences under 50% off and 85% right in sign). Trends between faces are barely tested. No measured case had a halogen, a precursor or a large ligand, or was on Mo or a compound.", "A random 75 early fragments were searched again, about three times as hard and from another seed. In rev-vdW-DF2 that found a state over 0.1 eV lower (3% of a mean formation energy) in 6 of them, by at most 0.8 eV. The larger ones among them had had about 50 to 65 starts on PET-MAD, where later ones have 112."], "first_starts_that_became_something_else_on_PET-MAD": {"CHC(O)CHC* + H*": 13, "CCHCHCHO*": 6, "CCHCHO* + CH*": 6, "cyclo[CH(CHC)CHO]*": 4, "others": 10}, "formation_energy_eV": {"reaction": "4 CH4(g) + H2O(g) → CHCH(O)CHC* + 7.5 H2(g)", "rev-vdW-DF2": 4.76, "r²SCAN+rVV10": 5.11, "optB88-vdW": 4.87, "RPBE": 6.6, "range": "1.84 eV, 34% of their mean size (0.35 eV without RPBE)", "signs": "agree"}, "in_rev-vdW-DF2": {"bonded": "C to 3 Ir; C to 1 Ir; C to 2 Ir; O to 1 Ir", "bonds_to_the_slab_Å": {"C1–Ir(s)": [1.99, 2.02, 2.09], "C2–Ir(s)": [2.34], "C6–Ir(s)": [2.06, 2.13], "O8–Ir(s)": [1.98]}, "own_bonds_Å": {"C1–C2": 1.41, "C2–H3": 1.09, "C2–C4": 1.56, "C4–H5": 1.11, "C4–C6": 1.56, "C6–H7": 1.1, "C4–O8": 1.4}, "bader_charge_e": -0.88, "bader_charges_e": {"C1": -0.38, "C2": -0.06, "H3": 0.08, "C4": 0.56, "H5": 0.03, "C6": -0.24, "H7": 0.05, "O8": -0.91}, "work_function_eV": {"clean": 5.75, "with_it": 5.19}, "d_band_centre_of_the_bonded_atoms_when_clean_eV": -2.13, "largest_move_of_a_slab_atom_Å": 0.21, "wavenumbers_cm-1": "173 212 275 389 435 472 508 526 541 619 713 771 811 823 902 977 1117 1161 1192 1252 1336 2880 2964 3061", "poses_and_their_eV_above_it_on_the_structures_mesh": [["C to 3 Ir; C to 1 Ir; C to 2 Ir; O to 1 Ir", 0.0], ["C to 3 Ir; C to 1 Ir; C to 2 Ir; O to 1 Ir", 0.07], ["C to 3 Ir; C to 1 Ir; C to 2 Ir; O to 1 Ir", 0.08], ["C to 3 Ir; C to 1 Ir; C to 2 Ir; O to 1 Ir", 0.31], ["C to 3 Ir; C to 1 Ir (×2); O to 1 Ir", 0.34]], "structure_Å": "C1 0.00 0.00 1.29; C2 0.53 0.89 2.24; H3 -0.07 1.39 3.01; C4 2.07 0.74 2.47; H5 2.26 0.68 3.56; C6 2.57 -0.54 1.74; H7 2.64 -1.41 2.42; O8 2.74 1.87 2.00; Ir(s) -1.43 -0.69 0.10; Ir(s) 1.40 -0.78 0.06; Ir(s) 0.01 1.73 0.11; Ir(s) 4.04 -0.63 0.20; Ir(s) 2.76 1.81 0.01"}, "run_times": ["a search for a fragment's poses with the learned potential PET-MAD (104 atoms): 934 s on 16 vCPUs (Intel Xeon).", "relaxations with a learned potential, and not DFT (104 atoms): 24 s on one shared H100.", "rev-vdW-DF2 relaxation of a slab, 6 runs (96 to 104 atoms): 58 to 390 s each on 16 vCPUs (AMD EPYC, Intel Xeon).", "rev-vdW-DF2 single point on a slab, with a search for lower electronic states, 3 runs (96 to 104 atoms): 30 to 1,676 s each on 16 vCPUs (AMD EPYC).", "r²SCAN+rVV10 single point on a slab, with a search for lower electronic states, 2 runs (96 to 104 atoms): 206 to 824 s each on 16 vCPUs (AMD EPYC, Intel Xeon).", "optB88-vdW single point on a slab, with a search for lower electronic states, 2 runs (96 to 104 atoms): 52 to 190 s each on 16 vCPUs (AMD EPYC, Intel Xeon).", "RPBE single point on a slab, with a search for lower electronic states, 2 runs (96 to 104 atoms): 39 to 238 s each on 16 vCPUs (AMD EPYC, Intel Xeon).", "rev-vdW-DF2 force constants of an adsorbate by finite differences in the DFT code, 2 runs (104 atoms): 580 to 717 s each on 16 vCPUs (AMD EPYC)."]}